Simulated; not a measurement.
{"formula": "Sn4SiS6", "space_group": "Cc", "property": "electric field gradients and quadrupole couplings", "method": {"name": "r²SCAN+rVV10", "program": "dft", "known_error": "In our tests on 74 crystals, 83 quadrupole couplings of various elements lay typically 10% from the measured ones, and within 25% four times in five, though small ones can be far off."}, "notes": ["The gradients are for atoms at rest. Vzz is the tensor's principal value of largest size. A coupling is the size of eQVzz/h, for the isotope's tabulated quadrupole moment Q (Stone, IAEA, INDC(NDS)-0833, 2021). A site's number counts its element's sites in the structure's order.", "Spin–orbit coupling is left out, which can move the gradients at and beside Sn. In our tests it moved some heavy elements' by next to nothing, and Bi's in Bi₂Se₃ by over half.", "The remaining notes are on the crystal's structure and ground state.", "The gap in r²SCAN+rVV10 is typically 20 to 30% too narrow, by our tests."], "caution": "Some of these results are doubtful; see the notes after them.", "structure": {"cell": {"a": 16.271, "b": 6.845, "c": 13.468, "beta": 126.44}, "sites": [["Sn", "4a", 0, 0.0415, 0], ["Sn", "4a", 0.0293, 0.3995, 0.2979], ["Sn", "4a", 0.1812, 0.1904, 0.805], ["Sn", "4a", 0.3225, 0.3161, 0.1938], ["Si", "4a", 0.2707, 0.2071, 0.5916], ["S", "4a", 0.0298, 0.2198, 0.8472], ["S", "4a", 0.1155, 0.2639, 0.5243], ["S", "4a", 0.1439, 0.1491, 0.2154], ["S", "4a", 0.3116, 0.4455, 0.5319], ["S", "4a", 0.3057, 0.0549, 0.0352], ["S", "4a", 0.3605, 0.1771, 0.7861]], "relaxed_in": "r²SCAN+rVV10", "starting_structure": "a calculated one from the Alexandria database"}, "values": {"sites": {"Sn1": {"Vzz_1e21_V_per_m2": -19.6, "asymmetry": 0.68}, "Sn2": {"Vzz_1e21_V_per_m2": -8.38, "asymmetry": 0.6}, "Sn3": {"Vzz_1e21_V_per_m2": -21.4, "asymmetry": 0.23}, "Sn4": {"Vzz_1e21_V_per_m2": -11.8, "asymmetry": 0.34}, "Si": {"Vzz_1e21_V_per_m2": -1.76, "asymmetry": 0.19}, "S1": {"Vzz_1e21_V_per_m2": 4.82, "asymmetry": 0.94, "Vzz_axis": "at 21° to its shortest bond (to Sn)", "isotope": "33S", "quadrupole_coupling_size_MHz": 8.08, "highest_NQR_line_MHz": 4.6}, "S2": {"Vzz_1e21_V_per_m2": -7.64, "asymmetry": 0.91, "Vzz_axis": "at 84° to its shortest bond (to Si)", "isotope": "33S", "quadrupole_coupling_size_MHz": 12.8, "highest_NQR_line_MHz": 7.23}, "S3": {"Vzz_1e21_V_per_m2": -7.48, "asymmetry": 0.54, "Vzz_axis": "at 82° to its shortest bond (to Sn)", "isotope": "33S", "quadrupole_coupling_size_MHz": 12.5, "highest_NQR_line_MHz": 6.57}, "S4": {"Vzz_1e21_V_per_m2": -8.26, "asymmetry": 0.92, "Vzz_axis": "at 89° to its shortest bond (to Si)", "isotope": "33S", "quadrupole_coupling_size_MHz": 13.9, "highest_NQR_line_MHz": 7.85}, "S5": {"Vzz_1e21_V_per_m2": -8.32, "asymmetry": 0.78, "Vzz_axis": "at 85° to its shortest bond (to Si)", "isotope": "33S", "quadrupole_coupling_size_MHz": 14.0, "highest_NQR_line_MHz": 7.65}, "S6": {"Vzz_1e21_V_per_m2": -9.27, "asymmetry": 0.57, "Vzz_axis": "at 90° to its shortest bond (to Si)", "isotope": "33S", "quadrupole_coupling_size_MHz": 15.5, "highest_NQR_line_MHz": 8.18}}}, "ground_state": {"method": "r²SCAN+rVV10", "program": "dft", "energy_above_hull_meV_per_atom": 105, "magnetic_order": "none"}, "notes_on_the_results": {"notes": ["By Löwdin's projections, S4's p orbital along the axis of Vzz holds 1.73 electrons, and the two across it 1.45 each on average; S5's p orbital along the axis of Vzz holds 1.71 electrons, and the two across it 1.44 each on average; S6's p orbital along the axis of Vzz holds 1.73 electrons, and the two across it 1.45 each on average. These counts move charge from anions to cations, so they compare only between sites with like neighbours, and to about 0.03 electron. In our tests such counts followed large changes of a gradient, but not always those of about 10%.", "Where the asymmetry is near 1, Vzz's sign and axis say little."]}, "run_times": {"this_property": ["r²SCAN+rVV10 single point with electric field gradients (22 atoms, 72 k-points): 18 s on 16 vCPUs (AMD EPYC).", "r²SCAN+rVV10 single point (22 atoms, 72 k-points): 32 s on 16 vCPUs (AMD EPYC).", "Together these used 13 vCPU-minutes."]}}